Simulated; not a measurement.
{"formula": "SrAgF6", "space_group": "P-1", "property": "infrared spectrum", "method": {"name": "r²SCAN, from the harmonic vibrations at Γ and the Born charges, with those charges from Berry phases, and with the electronic permittivity in HSE06", "program": "dft", "known_error": "In our tests of r²SCAN on 200 measured infrared and Raman lines of 41 crystals, half of the frequencies were within 1.6% and nine in ten within 7%, soft ones worst, but no intensity was compared with a measurement; none of those tests was on a magnet."}, "notes": ["In our tests HSE06's electronic permittivity was 5% below the measured one in MnO, and 7 to 25% below PBEsol+U's in four oxides.", "By symmetry, the optical modes are 9Ag, seen in Raman spectra alone; and 12Au, seen in infrared spectra alone.", "Only a few kinds of bond are examined in naming a mode's motion, so it may also stretch others.", "The lines are at their harmonic, transverse frequencies. Stability away from Γ wasn't calculated. Intensities are areas, averaged over directions and for a mole of the formula as it's written. A relative one has the largest as 100, and is null where symmetry forbids the line. Only the main shares of the kinetic energy are given.", "The remaining notes are on the crystal's structure and ground state.", "r²SCAN can choose the wrong magnetic order, or give one to a crystal that really has none."], "caution": "Some of these results are doubtful; see the notes after them.", "values": {"infrared_active_lines": 12, "strongest_line_cm-1": 405, "its_intensity_km_per_mol": 393, "total_intensity_km_per_mol": 1603, "highest_polar_longitudinal_frequency_cm-1": 621, "lines": [{"frequency_cm-1": 84, "symmetry": "Au", "relative_intensity": 25, "raman_active": false, "kinetic_energy": "Sr 71%, Ag 16%"}, {"frequency_cm-1": 100, "symmetry": "Au", "relative_intensity": 29, "raman_active": false, "kinetic_energy": "Sr 69%, Ag 16%"}, {"frequency_cm-1": 111, "symmetry": "Ag", "relative_intensity": null, "raman_active": true, "kinetic_energy": "F 100%", "motion": "turns AgF₆ groups"}, {"frequency_cm-1": 133, "symmetry": "Au", "relative_intensity": 39, "raman_active": false, "kinetic_energy": "Sr 68%, F 19%"}, {"frequency_cm-1": 138, "symmetry": "Ag", "relative_intensity": null, "raman_active": true, "kinetic_energy": "F 100%", "motion": "turns AgF₆ groups"}, {"frequency_cm-1": 184, "symmetry": "Ag", "relative_intensity": null, "raman_active": true, "kinetic_energy": "F 100%", "motion": "turns AgF₆ groups"}, {"frequency_cm-1": 185, "symmetry": "Au", "relative_intensity": 7, "raman_active": false, "kinetic_energy": "F 88%", "motion": "bends AgF₆ groups"}, {"frequency_cm-1": 209, "symmetry": "Au", "relative_intensity": 16, "raman_active": false, "kinetic_energy": "F 85%", "motion": "bends AgF₆ groups"}, {"frequency_cm-1": 225, "symmetry": "Au", "relative_intensity": 2, "raman_active": false, "kinetic_energy": "F 93%", "motion": "bends AgF₆ groups"}, {"frequency_cm-1": 230, "symmetry": "Ag", "relative_intensity": null, "raman_active": true, "kinetic_energy": "F 100%", "motion": "bends AgF₆ groups"}, {"frequency_cm-1": 240, "symmetry": "Ag", "relative_intensity": null, "raman_active": true, "kinetic_energy": "F 100%", "motion": "bends AgF₆ groups"}, {"frequency_cm-1": 258, "symmetry": "Au", "relative_intensity": 7, "raman_active": false, "kinetic_energy": "F 92%", "motion": "bends AgF₆ groups"}, {"frequency_cm-1": 261, "symmetry": "Ag", "relative_intensity": null, "raman_active": true, "kinetic_energy": "F 100%", "motion": "bends AgF₆ groups"}, {"frequency_cm-1": 268, "symmetry": "Au", "relative_intensity": 5, "raman_active": false, "kinetic_energy": "F 88%", "motion": "bends AgF₆ groups"}, {"frequency_cm-1": 292, "symmetry": "Au", "relative_intensity": 6, "raman_active": false, "kinetic_energy": "F 77%, Ag 22%", "motion": "bends AgF₆ groups"}, {"frequency_cm-1": 382, "symmetry": "Ag", "relative_intensity": null, "raman_active": true, "kinetic_energy": "F 100%", "motion": "stretches Ag–F antisymmetrically"}, {"frequency_cm-1": 386, "symmetry": "Ag", "relative_intensity": null, "raman_active": true, "kinetic_energy": "F 100%", "motion": "stretches Ag–F antisymmetrically"}, {"frequency_cm-1": 405, "symmetry": "Au", "relative_intensity": 100, "raman_active": false, "kinetic_energy": "F 75%, Ag 25%", "motion": "stretches Ag–F antisymmetrically"}, {"frequency_cm-1": 519, "symmetry": "Ag", "relative_intensity": null, "raman_active": true, "kinetic_energy": "F 100%", "motion": "stretches Ag–F"}, {"frequency_cm-1": 565, "symmetry": "Au", "relative_intensity": 87, "raman_active": false, "kinetic_energy": "F 71%, Ag 29%", "motion": "stretches Ag–F antisymmetrically"}, {"frequency_cm-1": 575, "symmetry": "Au", "relative_intensity": 85, "raman_active": false, "kinetic_energy": "F 72%, Ag 28%", "motion": "stretches Ag–F antisymmetrically"}]}, "structure": {"cell": {"a": 4.518, "b": 6.111, "c": 4.838, "alpha": 101.15, "beta": 82.37, "gamma": 127.31}, "sites": [["Ag", "1a", 0, 0, 0], ["Sr", "1g", 0, 0.5, 0.5], ["F", "2i", 0.1124, 0.7556, 0.0603], ["F", "2i", 0.2889, 1.0472, 0.6554], ["F", "2i", 0.4157, 0.3576, 0.2543]], "relaxed_in": "r²SCAN", "starting_structure": "a calculated one from the Alexandria database"}, "ground_state": {"method": "r²SCAN", "program": "dft", "energy_above_hull_meV_per_atom": 0, "magnetic_order": "antiferromagnetic"}, "notes_on_the_results": {"notes": ["The second strongest line, at 565 cm⁻¹, is 87% as strong as the strongest, so a small error could make them change places.", "The Born charges, as means over directions and each element's atoms, are 2.72 for Ag, 2.87 for Sr and −0.93 for F. A line's dipole needn't follow from the mean Born charges, since their principal values run from −1.92 to −0.36 for F.", "The remaining notes are on the crystal's structure and ground state.", "The crystal's relaxation moved far from the starting structure.", "Without a U, the gap in r²SCAN of a compound with moments on an open d shell can be several times too narrow."]}, "run_times": {"this_property": ["r²SCAN finite-difference Γ-point phonons with their ground state (16 atoms, 192 k-points, spin-polarised): 12 min on 16 vCPUs (Intel Xeon).", "r²SCAN single point with Berry-phase polarisation, 25 runs (16 atoms, 288 k-points, spin-polarised): 14 to 88 s each on 16 vCPUs, summing to 17 min.", "HSE06 single point (16 atoms, 45 k-points, spin-polarised): 40 s on 16 vCPUs (AMD EPYC).", "HSE06 DFPT permittivity and Born charges with their ground state (16 atoms, 45 k-points, further k-points of its own for the field's response, spin-polarised): 7.3 min on 32 vCPUs (AMD EPYC).", "Together these used 12 vCPU-hours."]}}